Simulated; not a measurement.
{"material": "amorphous SiO₂/largely crystalline HfO₂ with an oxide layer of 75% Rb and 25% Ga", "family": "dipole layers between amorphous silica and largely crystalline hafnia", "design": {"dopant": "Ga", "codopant": "Rb", "share": 75}, "added_cations_1e14_per_cm2": {"Ga": 1.81, "Rb": 5.44}, "method": "Learned potentials made this structure. NEP89 quenched the two films, and PET-MAD relaxed them, and then, with every mass set to 25 u, melted the middle of the stack at 5000 K, held it at 3200 K for 4.5 ps, cooled it to 1400 K in 9 ps and then to 100 K, and relaxed it. r²SCAN at 500 eV (PAW, Γ point, dipole correction) then relaxed it for up to 12 steps, towards 0.12 eV/Å. Atoms tagged 0 stayed where the potentials put them, and those tagged 2 moved as one body. The undoped stacks' and crystalline oxides' values were calculated beforehand in the DFT code, with the same PAW files. A threshold shift is the vacuum step of a blank, which is the same stack with a layer of HfO₂, less this stack's.", "check_against_measurements": "This method missed its check: for six elements, differences between mean shifts were 0.32 V off, where 0.25 was allowed and predicting no change gives 0.44. That supports a large change's direction, and not its size. The other quantities are unchecked. No measured shift was compared for Ga. No measured shift was compared for Rb.", "limits": "There is no silicon channel, gate metal or fixed charge, and the layer was put at the interface by hand. The potentials have no explicit long-range electrostatics. PET-MAD's energies favour large dipoles more than r²SCAN's do, so it probably exaggerates differences between layers. The slab's free faces can set its gap. The melt's height is fixed by an assumed volume for each oxide, which the added thickness mostly repeats.", "note": "This is one small glass. Its step scatters from glass to glass by 0.6 to 1.2 V, depending on the layer, so only the mean of many is a prediction. A state's shares are as the DFT code divides it among the atoms, and another division would give other shares.", "zero_of_the_shifts": "The blank only adds HfO₂ to HfO₂, which should shift nothing, yet its vacuum step lies 0.26 ± 0.05 V from that of the stack with no layer, for an unknown cause. So the zero of these shifts is unsure by about that much, and those from the blank were mostly more negative than the measured ones.", "threshold_shift_of_all_cells_V": {"mean": -1.394, "standard_error": 0.114, "cells": 125, "mean_from_the_stack_with_no_layer": -1.127}, "r2SCAN": {"vacuum_step_hafnia_less_silica_eV": -1.942, "slab_gap_eV": 3.351, "highest_filled_state_shares": {"Si": 0.04, "O": 0.94, "Hf": 0.0, "Rb": 0.02, "Ga": 0.0}, "lowest_empty_state_shares": {"Si": 0.0, "O": 0.4, "Hf": 0.6, "Rb": 0.0, "Ga": 0.0}, "threshold_shift_V": 0.158, "largest_force_left_eV_per_angstrom": 0.079, "dopants": {"Ga": {"effective_coordination_number": 3.83, "oxygen_bond_angstrom": 1.845, "share_of_its_oxygens_on_Si": 0.57, "share_of_its_oxygens_on_Hf": 0.29}, "Rb": {"effective_coordination_number": 6.6, "oxygen_bond_angstrom": 2.972, "share_of_its_oxygens_on_Si": 0.6, "share_of_its_oxygens_on_Hf": 0.43}}, "Si_O_Si_bridges": 45, "oxygens_on_one_Si": 7, "O_O_bonds": 0}, "structure_from_the_learned_potentials": {"cell_angstrom": [10.5, 10.5, 29.0], "elements": "Si Si Si O O Si O Si O O O O O Si O Si O Si O O O Si O O Si O O O O O Si Si Si O Si Si O Si O O O O Si O Si O O O O O Si Si O O O Si Si O O O Si O O Si O O O O O O O O O O Hf O Hf Hf Hf O O Hf O O O O O O Hf Hf O Hf Hf O O Hf Hf O O Hf Hf Hf O O O Hf O Hf O Hf Hf O O O O O Hf O O Hf O O O O O O O O O O Hf O O O O O Hf O O Hf O O O Hf O O Rb Rb Rb Rb Rb O O Ga O Rb Ga O", "tags": "01111111100001010101110111110010001100111110011111000000000100001001011121112222112112211221212212122121211122121112112211112121121122212122222111111111111111", "positions_angstrom": [[6.223, 4.49, 6.434], [6.102, 4.141, 9.566], [8.505, 2.636, 10.332], [3.832, 3.266, 12.468], [9.285, 7.594, 12.98], [1.102, 5.714, 10.492], [1.003, 5.026, 9.045], [9.291, 7.37, 11.392], [10.104, 5.989, 11.053], [4.187, 0.811, 5.784], [7.568, 8.087, 5.885], [6.368, 3.982, 7.962], [7.666, 4.291, 5.686], [4.896, 7.427, 12.381], [9.73, 7.758, 7.366], [4.494, 1.985, 11.571], [4.166, 2.169, 7.978], [7.258, 0.773, 12.122], [9.373, 4.705, 7.621], [8.472, 1.864, 11.77], [3.424, 0.86, 12.562], [2.839, 9.837, 12.452], [4.89, 8.663, 6.239], [1.554, 9.592, 13.423], [8.494, 0.015, 14.892], [5.85, 5.718, 9.754], [7.901, 7.29, 10.554], [7.114, 10.371, 10.771], [3.679, 10.112, 8.077], [10.27, 10.38, 7.094], [7.474, 0.141, 9.186], [9.988, 9.17, 8.108], [6.169, 7.696, 6.694], [6.127, 0.39, 8.259], [6.422, 7.224, 9.844], [3.071, 4.706, 12.558], [9.416, 6.224, 5.337], [9.2, 7.764, 5.832], [9.972, 3.23, 10.036], [1.857, 4.678, 11.471], [7.695, 10.478, 13.448], [10.259, 8.595, 10.872], [1.269, 8.616, 10.242], [8.571, 9.499, 8.785], [10.389, 3.931, 8.633], [5.375, 7.902, 10.874], [8.212, 1.59, 9.146], [7.53, 3.896, 10.344], [3.972, 6.018, 12.309], [8.936, 1.568, 15.142], [9.216, 4.729, 5.99], [3.746, 9.859, 6.457], [6.428, 7.874, 8.318], [5.076, 3.48, 5.829], [2.205, 9.547, 5.917], [0.645, 10.102, 5.761], [0.906, 2.618, 6.091], [0.977, 9.071, 8.728], [0.717, 1.18, 5.289], [5.09, 3.203, 10.376], [3.995, 2.358, 6.358], [5.842, 6.102, 6.396], [2.51, 2.918, 5.966], [4.596, 0.791, 8.74], [4.351, 0.896, 10.312], [0.59, 2.769, 7.711], [10.373, 3.712, 5.415], [2.243, 9.67, 10.933], [10.183, 8.895, 5.066], [3.897, 8.661, 12.825], [5.922, 1.649, 12.371], [1.892, 7.122, 10.375], [9.814, 4.755, 22.112], [2.37, 4.666, 14.027], [9.543, 3.252, 15.952], [6.034, 3.887, 18.981], [1.065, 0.62, 22.405], [6.314, 8.528, 23.502], [2.81, 3.282, 23.504], [6.314, 10.002, 22.113], [4.581, 1.334, 20.136], [9.808, 2.046, 19.852], [6.313, 2.03, 21.919], [0.856, 3.306, 19.602], [9.837, 5.799, 18.39], [4.562, 1.985, 23.877], [1.064, 1.99, 23.877], [7.094, 8.958, 18.994], [6.451, 2.108, 19.755], [9.813, 3.284, 23.504], [2.815, 10.005, 22.119], [9.954, 7.331, 19.778], [6.31, 3.281, 23.504], [3.123, 3.664, 18.58], [1.064, 7.238, 23.878], [9.817, 8.533, 23.506], [2.816, 7.58, 19.699], [2.814, 2.033, 21.919], [0.812, 4.178, 16.536], [4.563, 0.618, 22.404], [4.561, 5.867, 22.398], [8.124, 10.295, 18.055], [6.317, 7.279, 21.915], [6.314, 6.361, 18.193], [8.059, 1.986, 23.876], [1.003, 9.965, 18.622], [0.798, 7.017, 14.965], [2.712, 2.042, 19.666], [8.065, 7.236, 23.871], [1.063, 5.872, 22.402], [6.075, 7.544, 19.865], [1.06, 4.432, 23.931], [8.125, 0.812, 20.26], [8.133, 4.26, 16.764], [4.494, 6.118, 20.234], [4.562, 4.427, 23.925], [1.282, 4.876, 18.438], [2.799, 6.182, 18.129], [9.82, 2.035, 21.921], [2.814, 8.531, 23.504], [8.065, 6.383, 20.234], [6.733, 1.232, 18.056], [1.065, 8.63, 20.184], [9.723, 8.857, 18.42], [8.062, 4.428, 23.927], [8.359, 3.401, 19.711], [9.816, 10.005, 22.118], [4.46, 8.679, 19.802], [7.579, 9.987, 16.134], [6.313, 4.752, 22.112], [4.589, 5.058, 18.12], [2.375, 0.94, 18.104], [4.565, 7.234, 23.871], [2.812, 7.282, 21.917], [9.824, 7.284, 21.918], [2.345, 8.711, 18.004], [8.062, 5.867, 22.4], [1.114, 6.086, 20.2], [2.81, 4.755, 22.116], [8.063, 0.617, 22.404], [4.566, 9.675, 23.929], [8.062, 9.677, 23.93], [1.066, 9.681, 23.934], [7.834, 5.001, 18.599], [4.744, 4.808, 16.289], [9.835, 4.23, 14.315], [3.472, 2.55, 15.551], [0.72, 2.013, 12.543], [7.846, 7.151, 15.413], [3.544, 7.231, 15.414], [4.666, 10.058, 17.451], [9.779, 9.579, 14.943], [9.871, 1.033, 18.088], [0.206, 8.406, 13.926], [5.988, 7.136, 13.467], [6.634, 4.44, 13.392], [0.807, 5.253, 14.769], [1.028, 0.798, 20.295]]}, "structure_after_r2SCAN": {"cell_angstrom": [10.5, 10.5, 29.0], "elements": "Si Si Si O O Si O Si O O O O O Si O Si O Si O O O Si O O Si O O O O O Si Si Si O Si Si O Si O O O O Si O Si O O O O O Si Si O O O Si Si O O O Si O O Si O O O O O O O O O O Hf O Hf Hf Hf O O Hf O O O O O O Hf Hf O Hf Hf O O Hf Hf O O Hf Hf Hf O O O Hf O Hf O Hf Hf O O O O O Hf O O Hf O O O O O O O O O O Hf O O O O O Hf O O Hf O O O Hf O O Rb Rb Rb Rb Rb O O Ga O Rb Ga O", "tags": "01111111100001010101110111110010001100111110011111000000000100001001011121112222112112211221212212122121211122121112112211112121121122212122222111111111111111", "positions_angstrom": [[6.223, 4.49, 6.434], [6.08, 4.178, 9.553], [8.502, 2.634, 10.307], [3.91, 3.455, 12.512], [9.271, 7.74, 12.987], [1.101, 5.766, 10.498], [0.976, 5.053, 9.063], [9.304, 7.458, 11.408], [10.124, 6.066, 11.109], [4.187, 0.811, 5.784], [7.568, 8.087, 5.885], [6.368, 3.982, 7.962], [7.666, 4.291, 5.686], [4.917, 7.598, 12.289], [9.73, 7.758, 7.366], [4.477, 2.126, 11.542], [4.166, 2.169, 7.978], [7.219, 0.857, 12.093], [9.373, 4.705, 7.621], [8.481, 1.884, 11.752], [3.365, 1.056, 12.482], [2.854, 10.002, 12.382], [4.89, 8.663, 6.239], [1.626, 9.699, 13.404], [8.471, 0.301, 14.835], [5.894, 5.752, 9.786], [7.92, 7.334, 10.565], [7.11, 10.414, 10.769], [3.679, 10.112, 8.077], [10.27, 10.38, 7.094], [7.475, 0.149, 9.178], [9.988, 9.17, 8.108], [6.169, 7.696, 6.694], [6.127, 0.39, 8.259], [6.45, 7.26, 9.833], [3.119, 4.884, 12.541], [9.416, 6.224, 5.337], [9.2, 7.764, 5.832], [9.958, 3.256, 10.038], [1.898, 4.752, 11.465], [7.584, 10.608, 13.468], [10.278, 8.673, 10.886], [1.282, 8.67, 10.243], [8.571, 9.499, 8.785], [10.389, 3.931, 8.633], [5.38, 8.01, 10.772], [8.23, 1.59, 9.119], [7.483, 3.857, 10.34], [3.967, 6.217, 12.225], [8.8, 1.874, 15.091], [9.216, 4.729, 5.99], [3.746, 9.859, 6.457], [6.428, 7.874, 8.318], [5.076, 3.48, 5.829], [2.205, 9.547, 5.917], [0.645, 10.102, 5.761], [0.906, 2.618, 6.091], [0.977, 9.071, 8.728], [0.717, 1.18, 5.289], [4.986, 3.319, 10.34], [3.995, 2.358, 6.358], [5.842, 6.102, 6.396], [2.51, 2.918, 5.966], [4.596, 0.791, 8.74], [4.4, 0.969, 10.309], [0.59, 2.769, 7.711], [10.373, 3.712, 5.415], [2.244, 9.761, 10.888], [10.183, 8.895, 5.066], [3.996, 8.899, 12.723], [5.914, 1.777, 12.319], [1.891, 7.175, 10.377], [9.951, 5.466, 21.909], [2.432, 4.978, 14.01], [9.615, 3.435, 16.029], [6.169, 4.533, 18.792], [1.202, 1.331, 22.202], [6.451, 9.24, 23.299], [2.947, 3.993, 23.302], [6.451, 10.714, 21.91], [4.71, 2.007, 19.968], [9.953, 2.764, 19.662], [6.451, 2.741, 21.717], [1.012, 4.007, 19.5], [9.96, 6.509, 18.191], [4.699, 2.696, 23.674], [1.201, 2.702, 23.675], [7.464, 9.578, 19.07], [6.575, 2.759, 19.552], [9.951, 3.995, 23.302], [2.952, 10.716, 21.916], [10.067, 8.037, 19.563], [6.448, 3.992, 23.301], [3.264, 4.331, 18.422], [1.201, 7.95, 23.675], [9.954, 9.244, 23.304], [2.976, 8.236, 19.488], [2.951, 2.744, 21.716], [0.854, 4.571, 16.538], [4.701, 1.33, 22.201], [4.699, 6.578, 22.195], [8.258, 10.927, 17.938], [6.454, 7.99, 21.712], [6.473, 7.008, 17.995], [8.197, 2.697, 23.673], [1.203, 10.615, 18.399], [0.738, 7.242, 14.955], [2.846, 2.714, 19.474], [8.202, 7.947, 23.668], [1.2, 6.583, 22.199], [6.242, 8.185, 19.664], [1.197, 5.144, 23.728], [8.293, 1.503, 20.043], [8.32, 4.69, 16.691], [4.628, 6.791, 20.049], [4.699, 5.138, 23.723], [1.397, 5.527, 18.264], [2.925, 6.822, 17.938], [9.957, 2.746, 21.718], [2.952, 9.242, 23.302], [8.215, 7.004, 20.059], [6.807, 1.812, 17.876], [1.236, 9.315, 19.967], [9.928, 9.6, 18.186], [8.199, 5.139, 23.724], [8.477, 4.082, 19.588], [9.953, 10.716, 21.915], [4.646, 9.322, 19.483], [7.627, 10.276, 16.134], [6.45, 5.463, 21.91], [4.729, 5.704, 17.933], [2.526, 1.625, 17.891], [4.702, 7.945, 23.668], [2.95, 7.993, 21.715], [9.962, 7.996, 21.716], [2.511, 9.358, 17.782], [8.2, 6.578, 22.197], [1.224, 6.793, 20.002], [2.948, 5.466, 21.913], [8.201, 1.328, 22.202], [4.703, 10.386, 23.726], [8.2, 10.388, 23.727], [1.203, 10.392, 23.732], [7.988, 5.628, 18.415], [4.896, 5.394, 16.124], [10.017, 4.264, 14.295], [3.656, 3.078, 15.525], [0.694, 2.192, 12.597], [7.741, 7.465, 15.302], [3.476, 7.673, 15.213], [4.804, 10.623, 17.043], [9.817, 9.952, 14.788], [9.925, 1.902, 17.775], [0.18, 8.625, 13.894], [6.029, 7.31, 13.348], [6.826, 4.644, 13.221], [0.818, 5.476, 14.726], [1.144, 1.478, 20.072]]}, "run_times": ["melt and quench of 2 cells with the learned potential PET-MAD, 64 runs (158 atoms): 2,617 to 5,335 s each on 4 vCPUs (AMD EPYC, Intel Xeon).", "r²SCAN relaxation, 125 runs (158 atoms): 124 to 1,173 s each on 16 vCPUs (AMD EPYC, Intel Xeon).", "HSE06 single point, 4 runs (158 atoms): 615 to 832 s each on 16 vCPUs (Intel Xeon)."]}